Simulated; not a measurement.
{"formula": "GdBiO4", "space_group": "C2/c", "property": "Raman spectrum", "method": {"name": "harmonic modes at Γ, from force constants by displacements in r²SCAN, and Raman tensors by perturbation theory in PBEsol, with Placzek's formula for a powder's areas at 532 nm and 300 K, off resonance", "program": "The DFT code, with our own scripts for the modes, their symmetries and their areas", "known_error": "In our tests on 11 magnets with a gap, ten of them with a U, half of 62 measured Raman lines were met within 1.2%, and nine in ten within 3.8%."}, "notes": ["Strongest means of largest area. Widths aren't calculated, and a narrow line may stand taller.", "At third order the DFT code takes a magnet only in a GGA without a U, whose gap is usually far too narrow, and the response may then be several times too large. So the lines' areas, the permittivity and any longitudinal frequency are unsettled, and nothing that rests on them counts as a value.", "Only a few kinds of bond are examined in naming a mode's motion, so it may also stretch others.", "Scattering by magnons is left out.", "The vibrations are calculated without spin–orbit coupling, which can shift them with such heavy atoms.", "The remaining notes are on the crystal's structure and ground state.", "The gap in r²SCAN is typically 20 to 30% too narrow, by our tests.", "r²SCAN can choose the wrong magnetic order, or give one to a crystal that really has none."], "caution": "Some of these results are doubtful; see the notes after them.", "values": {"lines_allowed_by_symmetry": 18, "strongest_line_cm-1": null, "strongest_line_percent_of_area": null, "strongest_line_efficiency_1e-9_per_cm_per_sr": null, "total_efficiency_1e-9_per_cm_per_sr": null, "lines": [{"frequency_cm-1": 92, "symmetry": "Ag", "area_percent_of_strongest": null, "kinetic_energy_and_motion": "Bi 58%, Gd 32%"}, {"frequency_cm-1": 97, "symmetry": "Bg", "area_percent_of_strongest": null, "kinetic_energy_and_motion": "Bi 65%, Gd 31%"}, {"frequency_cm-1": 116, "symmetry": "Bg", "area_percent_of_strongest": null, "kinetic_energy_and_motion": "Gd 71%, Bi 27%"}, {"frequency_cm-1": 150, "symmetry": "Bg", "area_percent_of_strongest": null, "kinetic_energy_and_motion": "Gd 72%, Bi 23%"}, {"frequency_cm-1": 173, "symmetry": "Ag", "area_percent_of_strongest": null, "kinetic_energy_and_motion": "Gd 65%, Bi 25%"}, {"frequency_cm-1": 184, "symmetry": "Bg", "area_percent_of_strongest": null, "kinetic_energy_and_motion": "Bi 72%, Gd 22%"}, {"frequency_cm-1": 201, "symmetry": "Ag", "area_percent_of_strongest": null, "kinetic_energy_and_motion": "O 97%"}, {"frequency_cm-1": 279, "symmetry": "Bg", "area_percent_of_strongest": null, "kinetic_energy_and_motion": "O 94%"}, {"frequency_cm-1": 291, "symmetry": "Ag", "area_percent_of_strongest": null, "kinetic_energy_and_motion": "O 93%"}, {"frequency_cm-1": 296, "symmetry": "Ag", "area_percent_of_strongest": null, "kinetic_energy_and_motion": "O 97%"}, {"frequency_cm-1": 338, "symmetry": "Bg", "area_percent_of_strongest": null, "kinetic_energy_and_motion": "O 97%"}, {"frequency_cm-1": 372, "symmetry": "Bg", "area_percent_of_strongest": null, "kinetic_energy_and_motion": "O 98%; stretches Bi–O"}, {"frequency_cm-1": 422, "symmetry": "Bg", "area_percent_of_strongest": null, "kinetic_energy_and_motion": "O 100%"}, {"frequency_cm-1": 441, "symmetry": "Ag", "area_percent_of_strongest": null, "kinetic_energy_and_motion": "O 98%"}, {"frequency_cm-1": 538, "symmetry": "Ag", "area_percent_of_strongest": null, "kinetic_energy_and_motion": "O 98%; stretches Bi–O"}, {"frequency_cm-1": 586, "symmetry": "Bg", "area_percent_of_strongest": null, "kinetic_energy_and_motion": "O 98%; stretches Bi–O"}, {"frequency_cm-1": 613, "symmetry": "Bg", "area_percent_of_strongest": null, "kinetic_energy_and_motion": "O 96%; stretches Bi–O"}, {"frequency_cm-1": 632, "symmetry": "Ag", "area_percent_of_strongest": null, "kinetic_energy_and_motion": "O 98%; stretches Bi–O"}], "optical_modes_by_where_symmetry_allows_them": {"Raman": "8Ag + 10Bg", "infrared": "7Au + 8Bu"}, "mean_electronic_permittivity_in_PBEsol": null}, "structure": {"cell": {"a": 7.266, "b": 11.217, "c": 5.268, "beta": 130.63}, "sites": [["Gd", "4e", 0, 0.1359, 0.25], ["Bi", "4e", 0, 0.6015, 0.25], ["O", "8f", 0.1711, 0.2831, 0.6674], ["O", "8f", 0.2429, 0.4719, 0.2311]], "relaxed_in": "r²SCAN", "starting_structure": "a guess, made by putting other elements into another crystal's structure, and relaxing or resizing it with learned potentials"}, "ground_state": {"method": "r²SCAN", "program": "dft", "energy_above_hull_meV_per_atom": 6, "magnetic_order": "antiferromagnetic"}, "notes_on_the_results": {"notes": ["By the unsettled areas, the line of largest area, at 632 cm⁻¹ and of symmetry Ag, has an efficiency of 10805 × 10⁻⁹ per cm and steradian, and 54% of the area of all the lines. Together, they have 20113 × 10⁻⁹ per cm and steradian.", "In the vibration at 632 cm⁻¹, with the largest move of an atom taken as 0.1 Å, the first-order changes of length include +0.01 to +0.10 Å for Bi–O (2.03 to 2.34 Å long, and changing most at 2.03) and −0.07 to 0.00 Å for Gd–O (2.32 to 2.58 Å long, and changing most at 2.36).", "For the three strongest lines by the unsettled areas, the sites with at least 15% of the kinetic energy are: O1 (90%) in the Ag line at 632 cm⁻¹; O2 (93%) in the Ag line at 538 cm⁻¹; Bi (58%) and Gd (32%) in the Ag line at 92 cm⁻¹. An element's sites are numbered in the structure's order.", "With a least direct gap of only 0.86 eV in PBEsol, the Raman strengths are rough, and in our test a gap of 1.2 eV gave ZnO the wrong strongest line. They grow fast as a gap narrows, so any error in the gap shows in them, and a laser of 2.33 eV that is near the real gap, or above it, gives other strengths, by resonance.", "A separate calculation of its harmonic spectrum, by frozen waves, found no imaginary mode at its own wavevectors.", "The remaining notes are on the crystal's structure and ground state.", "The crystal lies 6 meV per atom above another structure of this formula, one built by analogy with a form of PrBiO₄, in space group P2_1/c."]}, "run_times": {"this_property": ["r²SCAN finite-difference Γ-point phonons with their ground state (12 atoms, 144 k-points, spin-polarised): 13 min on 16 vCPUs (AMD EPYC).", "PBEsol single point, 3 runs (12 atoms, spin-polarised): from 15 s (60 k-points) to 29 s (224 k-points) on 4 vCPUs (AMD EPYC), summing to 61 s.", "PBEsol DFPT Raman tensors and χ⁽²⁾ with their ground state (12 atoms, 80 k-points, 288-point non-uniform k-mesh for the field's response in a reduced basis, spin-polarised): 33 min on 16 vCPUs (AMD EPYC).", "PBEsol single point with band energies (12 atoms, 224 k-points, bands at 215 k-points, spin-polarised): 36 s on 16 vCPUs (AMD EPYC).", "PBEsol single point with band energies (12 atoms, 224 k-points, bands at 10 k-points, spin-polarised): 27 s on 4 vCPUs (AMD EPYC).", "Together these used 12 vCPU-hours."]}}